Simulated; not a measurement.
{"formula": "La2InGe2", "space_group": "P4/mbm", "property": "surface energy and work function", "of": {"face": "(1 0 0)", "termination": "half a plane of In, with Ge at 0.89 Å beneath it as cut"}, "method": {"name": "r²SCAN on a slab", "program": "dft", "known_error": "In our r²SCAN tests, work functions were 0.2 eV too low on average and up to 0.7 (37 faces of 16 crystals), and five elements' mean surface energies within 21% of measurement; compounds' are untested."}, "notes": ["The surface stress is rough: in our test on one face of a metal, it went from 0.8 to 1.9 N/m with the mesh and the thickness.", "The cut leaves half of one plane on each side, and a face that ends in a whole plane can have very different values.", "The slab is bare and stoichiometric. A learned potential (PET-OMat) chose its cut and starting positions, from which r²SCAN relaxed it. A reconstruction may have been missed, and no other thickness was tried."], "caution": "The crystal's structure or ground state is in some doubt; see the notes after the results.", "values": {"surface_energy_J_per_m2": 0.84, "work_function_eV": 3.55, "tensile_surface_stress_averaged_over_directions_N_per_m": 0.4, "outer_atoms_move_out_from_slab_middle_A": {"In": -0.32}}, "structure": {"cell": {"a": 7.727, "c": 4.446}, "sites": [["La", "4g", 0.181, 0.681, 0], ["In", "2b", 0, 0, 0.5], ["Ge", "4h", 0.3849, 0.8849, 0.5]], "relaxed_in": "r²SCAN", "starting_structure": "a calculated one from the Materials Project", "slab": {"atoms": 40, "thickness_A": 15.5, "surface_cell": {"a": 4.45, "b": 15.45, "gamma": 90.0}}}, "ground_state": {"method": "r²SCAN", "program": "dft", "energy_above_hull_meV_per_atom": 0, "magnetic_order": "none"}, "notes_on_the_results": {"notes": ["The cut breaks 11.6 La–Ge (3.23 Å), 11.6 La–In (3.60 Å), 8.7 La–La (3.96 to 4.01 Å), 5.8 In–Ge (3.10 Å) and 2.9 Ge–Ge (2.52 Å) bonds per nm², for the two new faces together.", "Another cut of this face gives 0.85 J/m², as the mean of its two sides.", "The remaining notes are on the crystal's structure and ground state.", "Learned potentials relaxed some other structures of this formula and put them higher, and DFT didn't calculate them, so one may still be lower."]}, "run_times": {"this_property": ["The learned potential PET-OMat, first guess at the structure, which DFT may not use (10 atoms): 13 s on 4 vCPUs (AMD EPYC).", "The learned potential PET-OMat, screening and relaxations of candidate slabs, 3 runs (at most 112 atoms): from 39 s (1 face) to 3.7 min (11 faces) on 16 vCPUs (AMD EPYC), summing to 5.2 min.", "r²SCAN relaxation in a fixed cell, 6 runs (cell with vacuum): from 58 s (20 atoms, 45 k-points, 4 steps) to 4.1 min (60 atoms, 18 k-points, 6 steps) on 16 vCPUs (AMD EPYC), summing to 11 min.", "r²SCAN single point, 11 runs: from 16 s (10 atoms, 819 k-points) to 3.8 min (20 atoms, 494 k-points) on 16 vCPUs (AMD EPYC), summing to 16 min.", "Together these used 8.6 vCPU-hours.", "These runs were for 6 cuts of its faces together."]}}